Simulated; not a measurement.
{"formula": "BiGaIr2S6", "space_group": "P2_1/m", "property": "point defect", "of": {"defect": "interstitial S"}, "method": {"name": "HSE06 supercell at one k-point, with the atoms held where r²SCAN left them after a search in PBEsol, and corrected for its size", "program": "VASP 6.6.1, with our DFT code for the band gap and the permittivities, and pydefect 0.10.1 for the correction"}, "notes": ["Charges from 0 to −2 were calculated, in a supercell of 60 atoms whose images lie 10.6 Å apart. There, at one mean-value k-point, away from Γ, VASP relaxed nine defect structures with PBEsol, and then, with r²SCAN, the best at each charge that the defect held. A relaxation stops, often at its first step in the second functional, once it is predicted to gain under 4 meV more in the first or 8 meV in the second, and that gain is counted. One that runs out of steps may have up to 50 meV left. The size correction (after Kumagai and Oba) uses a static permittivity of 13 to 26 by axis.", "Only its likeliest places were calculated, so a lower one may have been missed. Only the nearest neighbours are listed, so longer bonds may be left out."], "caution": "Some of these results are doubtful; see the notes after them.", "values": {"host_band_gap_eV": 1.65, "stable_charges": [0, -2], "further_charges_may_be_stable": true, "transition_levels": [{"charges": "0/-2", "above_valence_band_eV": 1.45, "below_conduction_band_eV": 0.19}]}, "structure": {"cell": {"a": 10.56, "b": 3.683, "c": 11.565, "beta": 116.24}, "sites": [["Bi", "2e", 0.0995, 0.25, 0.372], ["Ga", "2e", 0.6623, 0.25, 0.9211], ["Ir", "2e", 0.2516, 0.25, 0.7526], ["Ir", "2e", 0.4572, 0.25, 0.3532], ["S", "2e", 0.0499, 0.25, 0.7963], ["S", "2e", 0.2537, 0.25, 0.1446], ["S", "2e", 0.4587, 0.25, 0.7228], ["S", "2e", 0.6322, 0.25, 0.5699], ["S", "2e", 0.6399, 0.25, 0.107], ["S", "2e", 0.8554, 0.25, 0.3917]], "relaxed_in": "r²SCAN", "starting_structure": "a calculated one from the Open Quantum Materials Database"}, "ground_state": {"method": "r²SCAN", "program": "our DFT code", "energy_above_hull_meV_per_atom": 28, "magnetic_order": "none"}, "notes_on_the_results": {"notes": ["VASP then ran HSE06 on four of the defect's structures and on the perfect cell, with the atoms held. Those are the states that were stable in r²SCAN or might become so, and the hybrid hasn't tested any other charge. The valence-band top is the perfect cell's highest level, moved by r²SCAN's step from its k-point to the true top, and the gap of 1.6 eV is HSE06's by our DFT code. These values leave out spin–orbit coupling, which narrows the ground state's gap by 0.07 eV.", "As the Fermi level rises through the gap, the defect's charge goes from 0 to −2. (0/−2) lies 1.45 eV above the valence-band top and 0.19 eV below the conduction-band bottom. It takes more than one electron at once (negative U), and there the charge −1 lies 0.62 eV higher. No positive state was found to be stable in the gap.", "Counting from the valence-band top, the study from r²SCAN's energies, in the same gap, has (0/−2) at 1.42 eV.", "At a charge of −2, it has 1 Ga at 2.27 Å and 1 Bi at 2.55 Å, and one Bi atom has moved 1.1 Å towards it. At a charge of 0, it has 1 S at 2.01 Å, and one S atom has moved 0.7 Å away from it.", "No run was made at a positive charge, since the search stops where PBEsol shows no level of the defect's own for more holes, so such a state isn't ruled out. That near the conduction-band bottom, and at so high a charge, (0/−2) may not lie in the gap at all, given the error of the correction for the cell's size.", "The remaining notes are on the crystal's structure and ground state.", "Spin–orbit coupling narrows the gap in r²SCAN little, if at all. In our tests on such compounds of Pb, Bi or Po, that gap was typically 20 to 30% narrower than HSE06's, which may itself be too wide."], "on_the_method": {"known_error": "This sort of defect wasn't checked systematically, but donors' levels deeper than 0.1 eV were 0.3 eV from measured ones on average, and anion vacancies' 0.5 eV."}}, "run_times": {"this_property": ["Our DFT code, r²SCAN single point (20 atoms, 24 k-points): 22 s on 4 vCPUs (AMD EPYC).", "Our DFT code, r²SCAN single point (20 atoms, 100 k-points): 16 s on 16 vCPUs (AMD EPYC).", "Our DFT code, HSE06 single point with band energies (20 atoms, 48 k-points, bands at 4 k-points): 3.1 min on 32 vCPUs (AMD EPYC).", "Our DFT code, r²SCAN single point with band energies (20 atoms, 70 k-points, bands at 4 k-points): 10 s on 16 vCPUs (AMD EPYC).", "Our DFT code, r²SCAN DFPT Γ-point phonons, permittivity and Born charges with their ground state (20 atoms, 70 k-points, further k-points of its own for the field's response): 3.5 min on 16 vCPUs (AMD EPYC).", "pydefect, finite-size charge corrections, 15 runs: 2 to 5 s each on 4 vCPUs (AMD EPYC), summing to 46 s.", "Its runs, timed or not, include those on the perfect crystal, and the semilocal search for the defect's structures."]}}